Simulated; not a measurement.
{"formula": "ScCoZn", "space_group": "Pnma", "property": "relaxed structure and formation energy", "method": {"name": "r²SCAN", "program": "dft", "known_error": "On magnetic metals in our tests, it missed measured formation enthalpies by 0.08 eV per atom and volumes by 2% on average. Its competing phases and elements may have used any of our builds. Put on one zero, their energies agreed within 0.13 meV per atom in nine of ten, but about one magnetic run in fifty ended in another state."}, "notes": ["A learned potential took the relaxation's first steps, and DFT finished it. No distortion of lower symmetry was looked for, except any that an order of spins or orbitals brings, so the crystal may be unstable against one.", "The hull is built from a list of measured and predicted phases of these elements, in the same method. Most of those were relaxed by a learned potential and then loosely by DFT, which in a few left the potential's cell as it was.", "In our tests the cohesive energies of 22 transition metals missed by 0.4 eV per atom on average, and a compound carries its elements' errors in proportion.", "The states at the Fermi level are averaged over about 0.1 eV.", "The formation energy is relative to hcp Sc (ferromagnetic in r²SCAN, unlike the real metal; the moments lower that metal by about 40 meV per Sc atom), ferromagnetic fcc Co (lower in r²SCAN than its usual form) and hcp Zn.", "Our list of phases has no other structure of this formula, so none was compared.", "r²SCAN puts the magnetic metals Cr, Fe and Co too low in energy beside many of their compounds, so one that has been made can seem unstable, most of all where that element is among its competing phases. In our tests, the formation energies of CoSb, Co₂P, Zr₂Co, HfCo₂, FeGe, FeSi and Cr₃Si lay about 0.1 to 0.2 eV per atom above measured ones, but those of Pt's alloys with Cr or Fe (CrPt₃, FePt, FePt₃ and Fe₃Pt) lay about as far below.", "r²SCAN can give a metal moments that are too large, or that the real one lacks, and can choose the wrong order."], "structure": {"cell": {"a": 6.532, "b": 3.59, "c": 7.905}, "sites": [["Sc", "4c", 0.0428, 0.25, 0.1757], ["Co", "4c", 0.2519, 0.25, 0.8676], ["Zn", "4c", 0.1343, 0.25, 0.5609]], "relaxed_in": "r²SCAN", "before_relaxation": {"source": "a calculated one from the Alexandria database", "space_group": "Pnma", "cell": {"a": 6.38, "b": 3.772, "c": 7.697}, "sites": [["Sc", "4c", 0.0345, 0.25, 0.1764], ["Co", "4c", 0.2547, 0.25, 0.866], ["Zn", "4c", 0.1413, 0.25, 0.5581]]}}, "values": {"formation_energy_eV_per_atom": -0.22, "energy_above_hull_meV_per_atom": 121, "cohesive_energy_eV_per_atom": 3.63, "band_gap_eV": 0.0, "states_at_fermi_level_per_eV_per_atom": 0.53, "unenhanced_sommerfeld_coefficient_mJ_per_K2_per_mol_of_atoms": 1.26, "density_g_per_cm3": 6.07, "volume_Å3_per_atom": 15.45, "magnetic_order": "antiferromagnetic", "kind_of_order_is_decided_in_this_method": true, "net_moment_μB_per_formula_unit": 0.0, "dimensions_of_bonding": 3, "is_polar": false, "nearest_neighbours_Å": {"Co–Zn": 2.47, "Sc–Co": 2.65}, "neighbours": {"Sc": "5 Co (2 at 2.65, 2 at 2.71 and 1 at 2.79 Å), 6 Zn at 2.91 to 3.26 Å and 4 Sc (2 at 3.35 and 2 at 3.47 Å)", "Co": "4 Zn (2 at 2.47, 1 at 2.54 and 1 at 2.56 Å) and 5 Sc (2 at 2.65, 2 at 2.71 and 1 at 2.79 Å)", "Zn": "4 Co (2 at 2.47, 1 at 2.54 and 1 at 2.56 Å), 2 Zn at 2.69 Å and 5 Sc (2 at 2.91, 2 at 2.98 and 1 at 3.10 Å)"}, "shortest_distances_of_other_pairs_Å": {"Co–Co": 3.59}, "lowest_mixture_of_other_formulas": [{"formula": "ScCo2", "space_group": "Fd-3m", "share_of_atoms": 0.5, "formation_energy_eV_per_atom": -0.275, "structure_is_from": "the Materials Project"}, {"formula": "ScZn2", "space_group": "P6/mmm", "share_of_atoms": 0.5, "formation_energy_eV_per_atom": -0.407, "structure_is_by_analogy": true}], "energy_above_that_mixture_meV_per_atom": 121}, "run_times": {"relaxation_and_ground_state": ["The learned potential PET-OMat, first guess at the structure, which DFT may not use (12 atoms): 10 s on 4 vCPUs (AMD EPYC).", "r²SCAN single point, 8 runs (12 atoms): from 19 s (168 k-points, light settings) to 48 s (168 k-points, spin-polarised, light settings) on 4 vCPUs (Intel Xeon), summing to 4.7 min.", "r²SCAN single point, 11 runs (spin-polarised): from 7 s (12 atoms, 168 k-points, light settings) to 27 s (24 atoms, 90 k-points, light settings) on 16 vCPUs, summing to 3.4 min.", "r²SCAN relaxation, 3 runs (12 atoms, spin-polarised): from 17 s (200 k-points, 6 steps) to 56 s (480 k-points, 4 steps) on 16 vCPUs, summing to 95 s.", "r²SCAN single point with band energies (12 atoms, 480 k-points, bands at 226 k-points, spin-polarised): 34 s on 16 vCPUs (AMD EPYC).", "Together these used 1.8 vCPU-hours."]}}